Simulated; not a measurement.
{"reaction": "GaBr3(CO) → GaBr3 + CO", "what": "Loss of CO from tribromo(carbonyl)gallium as a neutral molecule, in the gas", "ligands": {"CO": "carbonyl"}, "about": "Each species is calculated as one uncharged molecule in vacuum, in its lowest form found, whatever its form in a real solid, liquid or vapour. Molecules are chosen to fill series, and some have never been made.", "series": ["Loss of CO from MBr3(CO) as a neutral molecule, in the gas", "Loss of L from GaBr3L as a neutral molecule, in the gas", "Loss of CO from Ga(CO)Z3 as a neutral molecule, in the gas"], "method": {"program": "The DFT code, in Gaussian basis sets, with all electrons and scalar relativity (X2C).", "structures": "Shapes, conformers and spins were searched with the learned potential OrbMol-v2. The lowest few of each spin were then relaxed in PBE0-D3(BJ), which also gave the harmonic vibrations. That used x2c-TZVPPall on C and H, and the energies' basis on other atoms.", "energies": "Single points on those structures, each with a search for lower electronic states, in x2c-TZVPPall (quadruple zeta from K on) with added diffuse functions, and with no counterpoise correction. Open shells are unrestricted, and so is a singlet where that lowers it. Each species has the spin that is lowest in ωB97M-V, which is the main method. ωB97M(2) is a double hybrid.", "CCSD(T)": "On restricted Hartree–Fock orbitals, in x2c-TZVPPall, plus MP2's change on going to x2c-QZVPPall with added diffuse functions. Hf to Hg instead have cc-pwCVTZ-PP and cc-pwCVQZ-PP, with core potentials. The valence is correlated, with any shells just under it, and the rest is frozen. It isn't extrapolated to a complete basis.", "thermal_terms": "An ideal gas at 1 bar, of rigid rotors with PBE0-D3(BJ)'s unscaled harmonic vibrations. The entropy of modes under about 100 cm⁻¹ is damped by Grimme's formula. Only one conformer counts, so entropies and free energies of floppy molecules are rough. All the methods share these terms, and the spin–orbit shift.", "charges_and_bond_orders": "Intrinsic charges and spin populations come from the DFT code's own form of intrinsic atomic orbitals, and bond orders are Wiberg–Mayer indices in similar orbitals.", "spin_orbit_coupling": "Only degenerate radicals' first-order lowering is counted, from their PBE0 orbitals, or for a free atom from the DFT code's built-in PBE atom."}, "check_against_measurements": "On 25 measured binding enthalpies of neutral ligands (mostly CO on transition metals, and amines and ethers on group 13), ωB97M-V is off by a mean of 13 kJ/mol (12%), and misses the marks that were set beforehand. Its changes between like molecules are 52% off, and 23 of the 27 clear ones have the right sign. The other methods' mean errors are PBE0-D3(BJ) 14% (a miss), r²SCAN-D4 17% (a miss), ωB97M(2) 27% (a miss), CCSD(T) 9.9% on 18. CCSD(T)'s leaves out 2 cases with a free Cu atom or opposed spins, withheld by a rule made after this check showed that such values can be far off.", "check_of_the_search": "Of 139 random reactions that were searched again, with 2.5 times the effort and other random starts, 0 of 263 species and 2 of 32 saddles came out over 4 kJ/mol lower. The largest fall in a barrier was 41 kJ/mol (13%). The reaction enthalpies moved by a mean of 0.1 kJ/mol (0.04%). That leaves out 1 whose repeat hadn't ended.", "products_less_reactants": {"enthalpy_at_298_K_kJ_per_mol": {"ωB97M-V": 22.1, "PBE0-D3(BJ)": 27.9, "r²SCAN-D4": 29.2, "ωB97M(2)": 25.2, "CCSD(T)": 23.1}, "agreement": "The 5 values agree on its sign. They span 7 kJ/mol, or 32% of ωB97M-V's.", "its_parts_kJ_per_mol": {"ωB97M-V electronic energy": 26.9, "spin–orbit shift": 0.0, "PBE0-D3(BJ) zero-point energy": -4.7, "heating to 298 K": -0.1}, "PBE0-D3(BJ)_entropy_at_298_K_J_per_mol_K": 130, "ωB97M-V_Gibbs_energy_at_1_bar_kJ_per_mol": {"298 K": -17, "500 K": -45, "700 K": -72}, "D3(BJ)_dispersion's_part_of_PBE0's_value_kJ_per_mol": 7.7}, "the_broken_bond_in_PBE0-D3(BJ)": {"ligand": "CO", "distances_Å": {"Ga–C": 2.308}, "bond_order": 0.41, "relaxed_force_constant_N_per_m": 27, "ligand's_intrinsic_charge_e": 0.21, "ligand's_Bader_charge_e": 0.05, "electronic_energy_to_part_the_unrelaxed_fragments_kJ_per_mol": 41, "their_relaxation_afterwards_kJ_per_mol": {"the rest": -9, "the ligand": 0}}, "ceilings_on_the_rate": {"method": "A rough ceiling, as no path was searched: the equilibrium constant, times the rate at which the two products would rejoin if every collision of hard spheres 5 Å across did so, and at most kT/h. A barrier to rejoining, a change of spin or the need to line up makes the real rate lower, perhaps by powers of ten. It's the forward rate alone, in the high-pressure limit, so a small molecule at a reactor's pressure can be far slower, and a surface far faster. The rates aren't checked against measurements, and an error of 10 kJ/mol changes one 8-fold at 300 °C. The methods share their entropies, whose error can be tenfold too, and isn't in the spread.", "200 °C": "In every method it's at the cap that kT/h sets, 10^13.0 per s, so the energies don't limit it.", "300 °C": "In every method it's at the cap that kT/h sets, 10^13.1 per s, so the energies don't limit it.", "400 °C": "In every method it's at the cap that kT/h sets, 10^13.1 per s, so the energies don't limit it."}, "species": [{"species": "GaBr3(CO)", "name": "tribromo(carbonyl)gallium", "formula": "CBr3GaO", "spin": "singlet", "starts_relaxed": {"by the learned potential": 32, "by DFT, until clearly higher": 4}, "in_PBE0-D3(BJ)": {"bonds_to_the_centre": [{"ligand": "Br", "count": 3, "distances_Å": {"Ga–Br": 2.275}, "bond_order": 0.95, "relaxed_force_constant_N_per_m": 196, "ligand's_intrinsic_charge_e": -0.25}, {"ligand": "CO", "count": 1, "distances_Å": {"Ga–C": 2.308}, "bond_order": 0.41, "relaxed_force_constant_N_per_m": 27, "ligand's_intrinsic_charge_e": 0.21}], "angles_degrees": {"Br–Ga–Br": [119], "Br–Ga–C": [96, 97]}, "centre's_charge_e": {"intrinsic": 0.53, "Bader": 1.45}, "dipole_moment_D": 2.52, "highest_filled_level_eV": -8.39, "orbital_gap_eV": 5.95, "zero_point_energy_kJ_per_mol": 25.3, "entropy_at_298_K_J_per_mol_K": 422, "strongest_harmonic_infrared_bands_[cm⁻¹,km/mol]": [[108, 8], [150, 10], [226, 2], [334, 118], [2291, 123]], "atoms_Å": "Ga 0.000 0.000 0.000; Br 0.042 -2.264 0.217; Br -0.457 0.891 -2.043; Br 1.123 1.267 1.520; C -2.102 0.314 0.901; O -3.120 0.465 1.335"}}, {"species": "GaBr3", "name": "gallium tribromide", "formula": "Br3Ga", "spin": "singlet", "starts_relaxed": {"by the learned potential": 16, "by DFT, until clearly higher": 3}, "in_PBE0-D3(BJ)": {"bonds_to_the_centre": [{"ligand": "Br", "count": 3, "distances_Å": {"Ga–Br": 2.251}, "bond_order": 1.05, "relaxed_force_constant_N_per_m": 221, "ligand's_intrinsic_charge_e": -0.2}], "angles_degrees": {"Br–Ga–Br": [120]}, "centre's_charge_e": {"intrinsic": 0.61, "Bader": 1.4}, "dipole_moment_D": 0.0, "highest_filled_level_eV": -8.67, "orbital_gap_eV": 6.29, "zero_point_energy_kJ_per_mol": 7.2, "entropy_at_298_K_J_per_mol_K": 355, "strongest_harmonic_infrared_bands_[cm⁻¹,km/mol]": [[111, 4], [349, 129]], "atoms_Å": "Ga 0.000 0.000 0.000; Br 0.598 -1.378 -1.676; Br -0.030 2.226 -0.329; Br -0.569 -0.849 2.005"}}, {"species": "CO", "name": "carbon monoxide", "formula": "CO", "smiles": "[C-]#[O+]", "spin": "singlet"}], "run_times": ["search over shapes, conformers and spins, with the learned potential OrbMol-v2, 3 runs (2 to 6 atoms): 11 to 27 s each on 4 vCPUs (AMD EPYC, Intel Xeon).", "PBE0-D3(BJ) relaxations and vibrations, in the DFT code, 3 runs (2 to 6 atoms): 6 to 720 s each on 4 vCPUs (AMD EPYC).", "single points in four functionals, with PBE0's charges and bond orders, in the DFT code, 3 runs (2 to 6 atoms): 9 to 180 s each on 4 vCPUs (AMD EPYC).", "CCSD(T) in a triple-zeta basis, and MP2 in a quadruple-zeta one, in the DFT code, 2 runs (4 to 6 atoms): 26 to 81 s each on 16 vCPUs (AMD EPYC).", "CCSD(T) in a triple-zeta basis, and MP2 in a quadruple-zeta one, in the DFT code (2 atoms): 3 s on 4 vCPUs (AMD EPYC).", "PBE0-D3(BJ) single points of the two unrelaxed fragments, in the DFT code (4 atoms): 17 s on 4 vCPUs (AMD EPYC)."]}